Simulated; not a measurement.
{"formula": "Cu2MgGaS4", "space_group": "I-42m", "property": "band gap", "method": {"name": "HSE06, without phonons or spin–orbit coupling", "program": "dft", "known_error": "In our tests HSE06 and r²SCAN disagreed on which magnets are half-metals, as on Co₂MnSi and Co₂FeSi, and we have no test of one spin's gap against measurement."}, "notes": ["HSE06 exaggerates a metal's splitting of the spins, and can make a half-metal of one that really has no such gap, or no moments.", "The calculation keeps the crystal's symmetry, so it could miss a gap that needs orbitals or charges to order, or atoms to pair."], "caution": "Some of these results are doubtful; see the notes after them.", "values": {"band_gap_eV": 0.0, "gap_of_one_spin_eV": 3.08, "sizes_of_the_largest_moments_within_atomic_spheres_μB": {"Cu": 0.24}}, "structure": {"cell": {"a": 5.381, "c": 10.672}, "sites": [["Cu", "4d", 0, 0.5, 0.25], ["Mg", "2a", 0, 0, 0], ["Ga", "2b", 0, 0, 0.5], ["S", "8i", 0.2379, 0.2379, 0.3692]], "relaxed_in": "r²SCAN", "starting_structure": "a calculated one from the Alexandria database"}, "ground_state": {"method": "r²SCAN", "program": "dft", "energy_above_hull_meV_per_atom": 46, "band_gap_eV": 0.0, "magnetic_order": "ferromagnetic", "kind_of_order_is_decided_in_this_method": false}, "notes_on_the_results": {"notes": ["It is a half-metal in HSE06: the majority spin has a gap of 3.08 eV, with the Fermi level about 0.1 eV above the gap's lower edge.", "In r²SCAN it isn't a half-metal.", "HSE06's run for the gap ends with other moments than the ground state's: the net moment per formula unit goes from 0.62 to 1.00 μB.", "The remaining notes are on the crystal's structure and ground state.", "The magnetic order is undecided, since the lowest states are too close to rank with confidence. DFT often gives a metal weak moments that the real one lacks, so this one's may not be real."]}, "run_times": {"this_property": ["HSE06 single point with band energies (8 atoms, 5×5×5 k-mesh, bands at 9 k-points, spin-polarised): 70 s on 16 vCPUs (AMD EPYC).", "PBEsol+U single point (8 atoms, 16 k-points, spin-polarised): 5 s on 4 vCPUs (AMD EPYC).", "HSE06 single point (8 atoms, 5×5×5 k-mesh, spin-polarised): 46 s on 16 vCPUs (AMD EPYC).", "Together these used 31 vCPU-minutes."]}}